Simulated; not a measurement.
{"formula": "TaFeRhZn", "space_group": "F-43m", "property": "orbital make-up of the electronic states", "method": {"name": "r²SCAN, with Löwdin's projections of the states", "program": "our DFT code", "known_error": "In our tests on 61 crystals, our DFT code and VASP agreed within 0.05 eV on a centre and 1 point on a share nine times in ten, but another choice of orbitals often changes a share by 10 to 60% of itself, and typically moves a centre by 0.1 eV, or by 0.3 for an early metal's d and 0.7 for a metal's p."}, "notes": ["Our DFT code projects the states on free atoms' orbitals, made orthogonal by Löwdin's method, and our own script averages over energy, so counts and shares are approximate.", "A shell's centre is the mean energy of the middle 80% of its filled states, over all its element's atoms, and its marks are the means around their 10% and 90% points. Its count includes its share of the bonds, so a formally empty shell has one too.", "In our tests against measurement (in arXiv:1505.05245 and arXiv:2007.11150), r²SCAN put the d states of Zn and Cd 1.6 to 3.2 eV too high.", "Energies are from the Fermi level, and states are counted down to −12 eV, or −17 for Ta 5d and Zn 3d. A shell may have gaps between its marks, so its centre is a mean and needn't be a level. Weight in a distant band can pull a mark far out, and the centre too.", "Densities of states are of both spins, and are converged to about 5%, except beside narrow peaks and in dips. Those at the Fermi level are averaged over about 0.1 eV, so beside a steep edge they take in its tail.", "The rest of the states lies in shells that aren't named, such as most elements' outer s, or in no orbital, as between the atoms. Most metals' empty p shells aren't projected on, so their neighbours' counts and shares take in part of that weight.", "These states are calculated without spin–orbit coupling, which would split Ta 5d.", "The remaining notes are on the crystal's structure and ground state.", "r²SCAN puts the magnetic metals Cr, Fe and Co too low in energy beside many of their compounds, so one that has been made can seem unstable, most of all where that element is among its competing phases.", "r²SCAN can give a metal moments that are too large, or that the real one lacks, and can choose the wrong order."], "caution": "The crystal's structure or ground state is in some doubt; see the notes after the results.", "structure": {"cell": {"a": 6.065}, "sites": [["Ta", "4a", 0, 0, 0], ["Fe", "4c", 0.25, 0.25, 0.25], ["Rh", "4d", 0.75, 0.75, 0.75], ["Zn", "4b", 0.5, 0.5, 0.5]], "relaxed_in": "r²SCAN", "starting_structure": "a calculated one from the Open Quantum Materials Database"}, "values": {"filled_shells": {"Ta 5d": {"electrons_per_atom": 4.1, "centre_eV": -2.83, "lower_mark_eV": -5.7, "upper_mark_eV": -0.7}, "Fe 3d": {"electrons_per_atom": 6.9, "centre_eV": -1.87, "lower_mark_eV": -3.8, "upper_mark_eV": -0.4}, "Rh 4d": {"electrons_per_atom": 8.3, "centre_eV": -3.31, "lower_mark_eV": -5.2, "upper_mark_eV": -1.5}, "Zn 3d": {"electrons_per_atom": 9.9, "centre_eV": -7.18, "lower_mark_eV": -7.4, "upper_mark_eV": -6.5}}, "states_at_the_fermi_level_per_eV_per_atom": 0.61, "mean_states_per_eV_per_atom_in_ranges_from_the_fermi_level": {"−1.5 to 0 eV": 0.91, "−0.3 to 0 eV": 0.75, "0 to 0.3 eV": 0.56, "0 to 1.5 eV": 0.41}, "shares_at_the_fermi_level_percent": {"Fe 3d": 54, "Rh 4d": 15, "Ta 5d": 13, "Zn 3d": 1, "the rest": 18}, "states_at_the_fermi_level_per_eV_per_atom_of_its_element": {"Ta 5d": 0.31, "Fe 3d": 1.32, "Rh 4d": 0.37, "Zn 3d": 0.018}}, "ground_state": {"method": "r²SCAN", "program": "our DFT code", "energy_above_hull_meV_per_atom": 98, "magnetic_order": "antiferromagnetic"}, "notes_on_the_results": {"notes": ["Within 1.5 eV of the Fermi level the density of states, per eV and atom and averaged over about 0.1 eV, is highest (1.32) at −1.00 eV. It stays above half of that from −1.33 to −0.08 eV. Within 1.5 eV of the Fermi level it is lowest (0.30) at +0.65 eV.", "The remaining notes are on the crystal's structure and ground state.", "In its magnetic order, a distortion strains the crystal by up to 1.1%, which is averaged out in the structure that is given."]}, "run_times": {"this_property": ["Our DFT code, r²SCAN single point with density of states (8 atoms, 384 k-points, 2,475-point k-mesh for the density of states, spin-polarised): 2.5 min on 16 vCPUs (AMD EPYC)."]}}